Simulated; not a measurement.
{"material": "amorphous Be₂Y₂O₅ on monolayer WSe₂", "family": "amorphous insulators on monolayer channels", "design": {"channel": "WSe2", "host": "Be", "guest": "Y", "share": 0.5, "nitrogen": 0}, "what": "one cell of amorphous Be₂Y₂O₅", "formula": "Be26Y26O65", "method": "Quenched from the melt with the learned potential PET-MAD, which also gave the vibrations, and relaxed with its cell in r²SCAN (our DFT code). The gap with vibrations is from one snapshot, so its difference from the gap at rest is noisy. A gap is at Γ. It passes over one filled level for every 20 anions, and up to as many empty ones that are spread over fewer than ten atoms. The optical permittivity is from r²SCAN in VASP.", "check_against_measurements": {"summary": "This method failed its check, against 20 barriers for holes by photoemission on MoS₂ and WS₂ of one or more layers. A change of insulator was 1.31 eV off (root mean square), where 0.5 was allowed and predicting no change gives 1.28. The values were 1.0 eV off, and the worst, one each of TiO₂ and ZnO, 2.5 eV. Three changes of channel on silica were 0.95 eV off, against 0.57. Six conduction edges by internal photoemission were from 0.4 eV too low to 1.4 eV too high. These figures are from before hydrogen was tethered to the anions in the melt. The channel's gap, which the barrier for electrons subtracts, is unchecked, as are the density, the permittivity and the bonds.", "properties": {}}, "caveats": ["By our own rule, a cell is partly crystallised if its cations' strongest Bragg peak is over half a perfect crystal's. Glassy ones have 0.15 to 0.4 of it, and some lie between.", "The hybrid's gaps of these glasses can miss those of real films by about 2 eV either way. Silica's is 9.9 eV against a measured 8.9 (Afanas'ev and Stesmans, 2000)."], "quench_ps": 14.1, "partly_crystallised": false, "density_g_cm3": 4.267, "optical_permittivity_zz": 3.43, "gap_ev": {"r2scan": 4.547, "hse06": 5.596, "dielectric_dependent_pbe0": 6.722, "dielectric_dependent_pbe0_with_vibrations": 6.404}, "cations": {"Be": {"anions_around": 3.423, "median_bond_angstrom": 1.589}, "Y": {"anions_around": 6.885, "median_bond_angstrom": 2.314}}, "largest_force_left_ev_angstrom": 0.029, "structure_from_learned_potential": {"lattice_angstrom": [[11.206, 0.0, 0.0], [0.0, 11.206, 0.0], [0.0, 0.0, 11.206]], "sites_fractional": [["O", 0.1397, 0.6587, 0.2772], ["O", 0.4327, 0.9892, 0.6557], ["Y", 0.4747, 0.1348, 0.5361], ["O", 0.5696, 0.3303, 0.8338], ["Be", 0.1622, 0.0327, 0.6895], ["Be", 0.5483, 0.8834, 0.9107], ["Be", 0.7475, 0.1108, 0.0936], ["Be", 0.2521, 0.6043, 0.9875], ["O", 0.0425, 0.1196, 0.2091], ["Y", 0.0735, 0.5942, 0.8097], ["O", 0.0115, 0.8857, 0.8886], ["Be", 0.5559, 0.4677, 0.1538], ["Y", 0.4534, 0.2214, 0.9825], ["O", 0.1574, 0.7067, 0.9793], ["Be", 0.8883, 0.4347, 0.3276], ["Y", 0.1851, 0.3113, 0.5238], ["Be", 0.4157, 0.6513, 0.1502], ["O", 0.0325, 0.7408, 0.5246], ["O", 0.9412, 0.8843, 0.3776], ["Be", 0.1149, 0.8589, 0.8075], ["O", 0.2088, 0.9558, 0.7931], ["Be", 0.9288, 0.2065, 0.2526], ["O", 0.2531, 0.4531, 0.3949], ["Be", 0.8445, 0.6949, 0.8008], ["O", 0.4402, 0.1213, 0.1607], ["O", 0.5941, 0.8164, 0.3532], ["Be", 0.6015, 0.4185, 0.9361], ["Y", 0.1946, 0.6278, 0.4706], ["O", 0.8247, 0.2184, 0.1567], ["O", 0.8364, 0.6761, 0.4621], ["O", 0.8169, 0.0304, 0.9962], ["O", 0.5902, 0.2636, 0.4226], ["O", 0.8919, 0.619, 0.6904], ["Be", 0.2913, 0.179, 0.784], ["O", 0.1459, 0.7585, 0.7161], ["O", 0.3354, 0.5956, 0.6079], ["O", 0.8417, 0.8883, 0.5848], ["O", 0.0894, 0.1777, 0.9128], ["O", 0.0348, 0.5119, 0.5223], ["Be", 0.2932, 0.9167, 0.4068], ["Y", 0.8525, 0.3998, 0.0748], ["Y", 0.7733, 0.221, 0.5279], ["Y", 0.136, 0.4656, 0.2204], ["Y", 0.9915, 0.238, 0.7527], ["O", 0.9858, 0.275, 0.5548], ["O", 0.0809, 0.4059, 0.7686], ["O", 0.2061, 0.947, 0.3026], ["O", 0.6864, 0.4274, 0.19], ["Y", 0.7153, 0.1514, 0.8467], ["O", 0.3842, 0.7803, 0.1753], ["Y", 0.0153, 0.0389, 0.0238], ["Be", 0.2659, 0.0005, 0.9127], ["Y", 0.3927, 0.4485, 0.7347], ["O", 0.7694, 0.3745, 0.6953], ["O", 0.981, 0.3419, 0.2848], ["O", 0.5625, 0.4485, 0.6304], ["O", 0.9231, 0.6804, 0.9181], ["O", 0.4974, 0.4147, 0.03], ["Y", 0.2025, 0.8172, 0.1488], ["Be", 0.1158, 0.8309, 0.5899], ["O", 0.434, 0.8504, 0.8446], ["Y", 0.761, 0.9498, 0.3481], ["O", 0.8548, 0.0932, 0.697], ["Be", 0.5338, 0.9073, 0.4541], ["O", 0.5406, 0.6056, 0.163], ["O", 0.5891, 0.5894, 0.4351], ["O", 0.5949, 0.9958, 0.8321], ["O", 0.8582, 0.2932, 0.8916], ["Y", 0.2506, 0.1343, 0.2121], ["O", 0.0456, 0.4567, 0.0483], ["O", 0.0005, 0.8317, 0.1055], ["O", 0.4615, 0.395, 0.2427], ["Be", 0.9528, 0.4021, 0.5175], ["Be", 0.5639, 0.7216, 0.4517], ["O", 0.6401, 0.188, 0.0245], ["O", 0.3123, 0.5571, 0.1091], ["Be", 0.3762, 0.4212, 0.1281], ["O", 0.3258, 0.2973, 0.8387], ["O", 0.2116, 0.1719, 0.401], ["O", 0.8854, 0.5433, 0.2433], ["O", 0.2433, 0.837, 0.5125], ["Y", 0.7875, 0.8333, 0.0038], ["Be", 0.6204, 0.3359, 0.7002], ["Be", 0.9197, 0.9836, 0.6419], ["Y", 0.7284, 0.5421, 0.5828], ["Be", 0.0239, 0.7704, 0.9764], ["Be", 0.7874, 0.396, 0.8322], ["Be", 0.9526, 0.6292, 0.5566], ["O", 0.3724, 0.3132, 0.5784], ["O", 0.2721, 0.3204, 0.1144], ["O", 0.1951, 0.1637, 0.6837], ["Y", 0.0513, 0.0466, 0.3984], ["Be", 0.9057, 0.8027, 0.4952], ["O", 0.5977, 0.8623, 0.0316], ["O", 0.3676, 0.0846, 0.8648], ["Y", 0.9549, 0.7257, 0.2682], ["O", 0.2638, 0.5332, 0.8725], ["O", 0.6769, 0.0455, 0.2078], ["O", 0.0613, 0.9733, 0.6097], ["Y", 0.6133, 0.2424, 0.2302], ["O", 0.8264, 0.4159, 0.4548], ["Be", 0.4516, 0.9911, 0.7914], ["Y", 0.6642, 0.9003, 0.6692], ["O", 0.2219, 0.9919, 0.0438], ["O", 0.6225, 0.1972, 0.6592], ["Y", 0.1684, 0.3528, 0.9421], ["Y", 0.5103, 0.9297, 0.1897], ["O", 0.4204, 0.97, 0.4008], ["O", 0.7375, 0.779, 0.8084], ["Y", 0.6954, 0.6235, 0.2693], ["Y", 0.4606, 0.4309, 0.44], ["Y", 0.3558, 0.7947, 0.6761], ["O", 0.6338, 0.0056, 0.4928], ["O", 0.5323, 0.7914, 0.5639], ["O", 0.78, 0.7843, 0.1992], ["O", 0.7263, 0.4741, 0.929], ["O", 0.8673, 0.1267, 0.3789]]}, "structure_after_r2scan": {"lattice_angstrom": [[11.351, 0.036, 0.131], [0.036, 11.049, 0.104], [0.131, 0.104, 11.129]], "sites_fractional": [["O", 0.1342, 0.6568, 0.2781], ["O", 0.4374, 0.9876, 0.6596], ["Y", 0.4761, 0.1364, 0.5364], ["O", 0.573, 0.3246, 0.8342], ["Be", 0.1645, 0.0269, 0.6933], ["Be", 0.5528, 0.8771, 0.9129], ["Be", 0.7493, 0.1161, 0.094], ["Be", 0.2499, 0.6076, 0.9842], ["O", 0.0447, 0.1218, 0.2117], ["Y", 0.0687, 0.5877, 0.8163], ["O", 0.0105, 0.888, 0.8896], ["Be", 0.5519, 0.4713, 0.1461], ["Y", 0.457, 0.2177, 0.9787], ["O", 0.1553, 0.7112, 0.9779], ["Be", 0.8866, 0.4349, 0.3238], ["Y", 0.1865, 0.3137, 0.5285], ["Be", 0.4139, 0.6572, 0.1428], ["O", 0.0314, 0.7414, 0.5314], ["O", 0.9426, 0.8862, 0.3781], ["Be", 0.1175, 0.8515, 0.8151], ["O", 0.2143, 0.9461, 0.7959], ["Be", 0.9298, 0.2082, 0.2515], ["O", 0.2528, 0.455, 0.3934], ["Be", 0.8412, 0.6892, 0.8062], ["O", 0.4395, 0.1212, 0.159], ["O", 0.5924, 0.8169, 0.3522], ["Be", 0.602, 0.4176, 0.9324], ["Y", 0.192, 0.6289, 0.4712], ["O", 0.8315, 0.2214, 0.1521], ["O", 0.8398, 0.6774, 0.4668], ["O", 0.8174, 0.0342, 0.9959], ["O", 0.5891, 0.2684, 0.4212], ["O", 0.8903, 0.6106, 0.6969], ["Be", 0.295, 0.1738, 0.7836], ["O", 0.1444, 0.7514, 0.7207], ["O", 0.3382, 0.5948, 0.5997], ["O", 0.8405, 0.8919, 0.5872], ["O", 0.0908, 0.1744, 0.9124], ["O", 0.0323, 0.5091, 0.5185], ["Be", 0.2926, 0.9205, 0.4115], ["Y", 0.8524, 0.4054, 0.0676], ["Y", 0.7714, 0.2198, 0.5273], ["Y", 0.1386, 0.4631, 0.2187], ["Y", 0.9953, 0.2337, 0.7516], ["O", 0.989, 0.2681, 0.5509], ["O", 0.0936, 0.4005, 0.7585], ["O", 0.2068, 0.9477, 0.3073], ["O", 0.6813, 0.4301, 0.1787], ["Y", 0.7176, 0.1539, 0.8461], ["O", 0.3816, 0.786, 0.1749], ["Y", 0.0123, 0.0391, 0.0307], ["Be", 0.2625, 0.998, 0.9158], ["Y", 0.3917, 0.45, 0.7326], ["O", 0.7659, 0.3686, 0.691], ["O", 0.9829, 0.3449, 0.2836], ["O", 0.5621, 0.4497, 0.6314], ["O", 0.9199, 0.6801, 0.9242], ["O", 0.4939, 0.4172, 0.0239], ["Y", 0.1998, 0.8168, 0.1535], ["Be", 0.1141, 0.829, 0.5973], ["O", 0.4444, 0.8402, 0.844], ["Y", 0.7626, 0.9509, 0.3478], ["O", 0.8541, 0.0938, 0.7008], ["Be", 0.5339, 0.9071, 0.4556], ["O", 0.5375, 0.6111, 0.154], ["O", 0.5934, 0.5879, 0.4321], ["O", 0.5934, 0.9986, 0.8372], ["O", 0.864, 0.3, 0.8864], ["Y", 0.2504, 0.1325, 0.2133], ["O", 0.0481, 0.4609, 0.0402], ["O", 0.0004, 0.8339, 0.1092], ["O", 0.4588, 0.399, 0.2392], ["Be", 0.9544, 0.3963, 0.5092], ["Be", 0.5655, 0.7203, 0.4526], ["O", 0.644, 0.195, 0.0259], ["O", 0.312, 0.5635, 0.1051], ["Be", 0.3756, 0.4246, 0.1235], ["O", 0.3292, 0.2932, 0.8372], ["O", 0.2089, 0.1748, 0.4017], ["O", 0.8753, 0.5438, 0.2376], ["O", 0.2415, 0.8396, 0.5189], ["Y", 0.7889, 0.8363, 0.0029], ["Be", 0.6188, 0.3336, 0.6984], ["Be", 0.9189, 0.9808, 0.6504], ["Y", 0.7288, 0.5408, 0.5805], ["Be", 0.0219, 0.7721, 0.9804], ["Be", 0.7886, 0.399, 0.8248], ["Be", 0.9522, 0.6266, 0.561], ["O", 0.3729, 0.3146, 0.5779], ["O", 0.2708, 0.324, 0.1143], ["O", 0.201, 0.1581, 0.6846], ["Y", 0.0489, 0.052, 0.4039], ["Be", 0.9079, 0.8057, 0.4989], ["O", 0.6004, 0.8597, 0.0351], ["O", 0.3664, 0.0784, 0.8687], ["Y", 0.9501, 0.7232, 0.2721], ["O", 0.2617, 0.5341, 0.8706], ["O", 0.677, 0.0498, 0.2089], ["O", 0.0597, 0.9721, 0.6199], ["Y", 0.6093, 0.2465, 0.228], ["O", 0.8277, 0.4131, 0.4527], ["Be", 0.4536, 0.9864, 0.7963], ["Y", 0.6606, 0.9025, 0.6713], ["O", 0.2172, 0.9926, 0.0471], ["O", 0.6209, 0.1937, 0.6573], ["Y", 0.1713, 0.3484, 0.94], ["Y", 0.5122, 0.9304, 0.1927], ["O", 0.4201, 0.9712, 0.4048], ["O", 0.7367, 0.7781, 0.8108], ["Y", 0.6887, 0.6256, 0.2593], ["Y", 0.4585, 0.4357, 0.4387], ["Y", 0.3557, 0.7938, 0.6784], ["O", 0.6327, 0.0047, 0.4912], ["O", 0.5353, 0.7888, 0.5663], ["O", 0.7807, 0.7894, 0.2012], ["O", 0.7238, 0.4773, 0.9195], ["O", 0.8664, 0.1289, 0.3762]]}, "run_times": ["r²SCAN and HSE06 on the channel in our DFT code, 2 runs (3 to 12 atoms): 24 to 45 s each on 16 vCPUs (AMD EPYC, Intel Xeon).", "melt, quench and vibrations of the glass with PET-MAD, 6 runs (117 atoms): 1,626 to 2,444 s each on 4 vCPUs (AMD EPYC).", "r²SCAN relaxation of the glass in our DFT code, 6 runs (117 atoms): 111 to 686 s each on 16 vCPUs (AMD EPYC, Intel Xeon).", "levels of the glass in our DFT code, once with HSE06 and twice with dielectric-dependent PBE0, 6 runs (117 atoms): 167 to 436 s each on 16 vCPUs (AMD EPYC, Intel Xeon).", "melt and quench of the film with PET-MAD, 16 runs (147 atoms): 973 to 2,232 s each on 4 vCPUs (AMD EPYC, Intel Xeon).", "relaxation of the sheet on the film with PET-MAD and D3, 16 runs (183 atoms): 476 to 751 s each on 4 vCPUs (AMD EPYC).", "r²SCAN+rVV10 relaxation of the stack in our DFT code, 16 runs (183 atoms): 81 to 248 s each on 16 vCPUs (AMD EPYC, Intel Xeon)."]}